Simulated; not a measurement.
{"formula": "Cs3Sb2Cl9", "space_group": "P-3m1", "property": "lattice thermal conductivity", "of": {"temperature_K": 600}, "method": {"name": "the phonons' Boltzmann equation with three-phonon, four-phonon and isotope scattering, and wave-like tunnelling between branches, on forces from r²SCAN+rVV10", "program": "The DFT code, phono3py 4.13 and FourPhonon 1.3, with our own scripts for the force constants", "known_error": "In our tests near 300 K, some in PBEsol, crystals that were too anharmonic for this method or had imaginary modes came out at 0.3 to 4 times the measured value."}, "notes": ["An element's sites are numbered in the order in which the structure lists them.", "Wavevectors q are in the reciprocal axes of the conventional cell.", "The values leave out spin–orbit coupling.", "The remaining notes are on the crystal's structure and ground state.", "The gap of a halide in r²SCAN+rVV10 is typically 25 to 35% too narrow, by our tests.", "With spin–orbit coupling a gap in r²SCAN+rVV10 is usually too narrow, so it needn't be nearer the real one than the gap without."], "caution": "Some of these results are doubtful; see the notes after them.", "values": {"conductivity_W_per_m_K": null}, "structure": {"cell": {"a": 7.497, "c": 9.232}, "sites": [["Cs", "1a", 0, 0, 0], ["Cs", "2d", "1/3", "2/3", 0.3311], ["Sb", "2d", "1/3", "2/3", 0.8094], ["Cl", "3e", 0.5, 0, 0], ["Cl", "6i", 0.1714, 0.8286, 0.6611]], "relaxed_in": "r²SCAN+rVV10", "starting_structure": "a measured one from the Crystallography Open Database"}, "ground_state": {"method": "r²SCAN+rVV10", "program": "dft", "energy_above_hull_meV_per_atom": 0, "magnetic_order": "none"}, "notes_on_the_results": {"notes": ["The conductivity isn't settled, since in displacements as large as thermal motion's at 600 K the cubic forces are 36.7% of the harmonic ones, and we trust force constants of the lattice at rest only up to 30%. The fitted force constants give no imaginary phonon.", "Its phonons' widths are on average 40.4% of their frequencies, counting none as over 100%, where we trust this perturbation theory only up to 8%. Without four-phonon scattering, whose calculated rates are unsure once they are so high, the mean width would be 21.0%. The solution itself came to 0.26 W/(m K), as a mean over directions. That and the figures below may be far off, and count as no values. In our tests, crystals that were too anharmonic mostly came out at 0.4 to 0.9 times their measured conductivities, but CuI at 4 times. The force constants were fitted to the forces in 86 randomly displaced supercells, with Born charges found by perturbation theory with r²SCAN.", "By direction, the solution came to 0.26 W/(m K) in the plane of a and b, and 0.27 along c.", "The heat capacity is 1.28 MJ/(m³ K). In displacements as large as classical thermal motion's, the cubic forces are 37% of the harmonic ones. The strongest bonds set that figure, which says little of a loosely held atom. Over all the modes, most of which carry little heat, the phonons' widths are on average 40.4% of their frequencies, and would be 21.0% without four-phonon scattering. Four-phonon collisions make 32% of the scattering of those that carry the heat.", "Half of the heat is carried by phonons below 25 cm⁻¹, and nine tenths below 208, in a spectrum that reaches 299 and whose widest gap runs from 144 to 163. Half is carried by free paths of over 1.3 nm, in modes that hold 0.98% of the heat capacity. Half is carried by phonons that are faster than 1.4 km/s, and half by those that live longer than 1.2 ps. These medians follow whichever modes still carry the heat, so more scattering can raise them.", "By frequency, in steps of 25 cm⁻¹ from zero, the shares of the heat are 50, 18, 7, 3, 3, 1, 1, 4, 5 and 2%, with 5% above 250. By branch, counted from the lowest at each wavevector, the first 6 carry 19, 21, 21, 1, 1 and 1%, and the other 36 together 36%.", "These are the 8 modes with the largest shares of the heat on this mesh of 567 wavevectors, each with its number of equivalent wavevectors, its frequency, speed and lifetime, and their joint share: branch 3 at q = (1/9, 0, 0), ×6, 15 cm⁻¹, 2.6 km/s, 3.3 ps, 6.1%; branch 2 at q = (1/9, 0, 0), ×6, 9 cm⁻¹, 1.6 km/s, 7.3 ps, 5.1%; branch 3 at q = (0, 1/9, 1/7), ×6, 21 cm⁻¹, 2.5 km/s, 2.6 ps, 3.9%; branch 3 at q = (1/9, 0, 1/7), ×6, 21 cm⁻¹, 2.5 km/s, 1.8 ps, 2.7%; branch 1 at q = (1/9, 0, 0), ×6, 8 cm⁻¹, 1.4 km/s, 4.8 ps, 2.6%; branch 3 at q = (1/9, 1/9, 1/7), ×12, 28 cm⁻¹, 2.1 km/s, 1.2 ps, 2.1%; branch 1 at q = (1/9, 0, 1/7), ×6, 11 cm⁻¹, 1.3 km/s, 5.1 ps, 2.1%; branch 3 at q = (0, 0, 1/7), ×2, 15 cm⁻¹, 2.8 km/s, 2.9 ps, 2.1%. The modes nearest Γ also stand for the longer waves that the mesh misses, so their shares, and those of the lowest frequencies, depend on the mesh. The four-phonon rates are sampled at random, so the lifetime and share of a mode that is scattered mostly that way can be far off.", "It would be 14% higher without four-phonon scattering, the same with one isotope of each element, and the same by relaxation times. Tunnelling between modes gives 76% of it, or 0.20 W/(m K), which is left out of the shares of the heat above. Our own correction for the longest sound waves, which phono3py's mesh samples poorly, gives 3% of the conductivity. In grains of 100 nm, whose walls scatter every phonon, it is 0.26 W/(m K), or 100% as much. That includes 0.20 W/(m K) of tunnelling, which was calculated again with the walls' scattering added to the modes' widths. Of the heat in those grains, tunnelling aside, half is carried below 25 cm⁻¹ and nine tenths below 210, and the lowest three branches carry 60%. With tunnelling, the conductivity within such a grain is 0.25 W/(m K) along a, 0.25 along b and 0.27 along c. Tunnelling isn't calculated again for the mean values without four-phonon scattering and with one isotope of each element, but is held at 0.20 W/(m K).", "By the fitted force constants, the lowest optical mode at Γ is 34 cm⁻¹, moving the atoms mostly along c, with 92% of its kinetic energy on Cs (85% on Cs1); and the lowest mode of the waves that double the cell, at A, is 19 cm⁻¹, moving the atoms mostly perpendicular to c, with 46% of its kinetic energy on Cs (25% on Cs1 and 21% on Cs2), 32% on Cl (25% on Cl1) and 22% on Sb. Under 40 cm⁻¹ the fit can be off by tens of cm⁻¹, and can hide a weak instability. A mode can be low because its atoms are heavy, so these shares needn't show which atom is held most loosely.", "At 600 K its phonons are strongly damped. Heat then also shifts their frequencies, which is left out, and can change the value by a third or more.", "A separate calculation of its harmonic spectrum, by frozen waves, found no imaginary mode at its own wavevectors.", "The remaining notes are on the crystal's structure and ground state.", "The crystal's relaxation began in space group P321 with 14 atoms in the primitive cell, and ended within 0.03 Å of the higher symmetry of space group P-3m1."]}, "run_times": {"this_property": ["Drawing of randomly displaced supercells: 1 s on 4 vCPUs (Intel Xeon).", "r²SCAN+rVV10 single point, 74 runs: from 8 s (70 atoms, 1 k-point) to 28 s (70 atoms, 6 k-points) on 16 vCPUs, summing to 14 min.", "r²SCAN+rVV10 single point, 16 runs: from 12 s (42 atoms, 1 k-point) to 20 s (56 atoms, 1 k-point) on 4 vCPUs (AMD EPYC), summing to 4.2 min.", "r²SCAN DFPT permittivity and Born charges with their ground state (14 atoms, 36 k-points, further k-points of its own for the field's response): 32 s on 16 vCPUs (AMD EPYC).", "phono3py and FourPhonon, phonon Boltzmann transport with three-phonon scattering and randomly sampled four-phonon processes, after a fit of force constants to given forces (14 atoms, 567 three-phonon q-points): 3.4 min on 16 vCPUs (AMD EPYC).", "Together these used 5.0 vCPU-hours."]}}